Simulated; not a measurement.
{"formula": "LaRhTe", "space_group": "P6_3/mmc", "property": "plasma frequency and Fermi velocity", "method": {"name": "r²SCAN", "program": "The DFT code and BoltzTraP2 26.3.1", "known_error": "In our tests on 28 metals, its plasma frequencies missed the measured ones by 13% in the median and were mostly too high, most of all in the magnets Fe and FeSn, at 1.7 and 2.6 times the measured."}, "notes": ["BoltzTraP2 interpolated the bands from 135 irreducible k-points. The sums over the Fermi surface are at 300 K, without spin–orbit coupling. The plasma frequency is Drude's, unscreened. All electrons are taken to have one mean free path λ, which isn't calculated. Correlations that make electrons heavier are left out."], "structure": {"cell": {"a": 4.526, "c": 8.32}, "sites": [["La", "2a", 0, 0, 0], ["Rh", "2c", "1/3", "2/3", 0.25], ["Te", "2d", "1/3", "2/3", 0.75]], "relaxed_in": "r²SCAN", "starting_structure": "a calculated one, made by putting other elements into a structure from the Materials Project or the Crystallography Open Database and relaxing it with the learned potential PET-OMat"}, "values": {"plasma_frequency_eV": 2.18, "rms_fermi_velocity_1e5_m_per_s": 4.18, "resistivity_times_mean_free_path_1e-16_ohm_m2": 46.2, "lowest_plasma_frequency_eV": 1.42, "highest_plasma_frequency_eV": 2.47, "resistivity_times_mean_free_path_along_best_axis_1e-16_ohm_m2": 37.1, "resistivity_times_mean_free_path_along_worst_axis_1e-16_ohm_m2": 90.4}, "ground_state": {"method": "r²SCAN", "program": "dft", "energy_above_hull_meV_per_atom": 22, "magnetic_order": "none"}, "notes_on_the_results": {"notes": ["The plasma frequency is 2.47 eV in the ab plane and 1.42 along c, with a root mean square of 2.18. On their own k-mesh, these sums have 0.26 states per eV and atom at the Fermi level.", "The resistivity times λ is 37.1 × 10⁻¹⁶ Ω m² in the ab plane and 90.4 along c, with a harmonic mean of 46.2."]}, "run_times": {"this_property": ["r²SCAN single point with band energies, 2 runs (6 atoms, 405 k-points): 28 s (bands at 135 k-points) and 29 s (bands at 56 k-points) on 4 vCPUs (Intel Xeon).", "r²SCAN single point with band energies (6 atoms, 405 k-points, bands at 320 k-points): 26 s on 16 vCPUs (Intel Xeon).", "BoltzTraP2, band interpolation and Boltzmann transport, 2 runs (6 atoms, 6 bands): 3 s (56 irreducible k-points) and 3 s (135 irreducible k-points) on 4 vCPUs (AMD EPYC).", "Together these used 11 vCPU-minutes."]}}